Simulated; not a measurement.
{"formula": "Mn2O3", "space_group": "R-3", "property": "band gap and magnetic moments under pressure", "method": {"name": "r²SCAN+U (U = 1.7 eV on Mn), from cells of slightly less and more volume with the shape and atoms relaxed, at 0 K", "program": "dft", "known_error": "In our tests of r²SCAN on nine mostly stiff crystals without moments, the gap's dE/d ln V was on average 1.0 eV from the measured one and its dE/dP 7 meV per GPa, though a soft crystal's error per GPa can be many times that, and those tests say nothing of a magnet's slopes."}, "notes": ["The remaining notes are on the crystal's structure and ground state.", "A real form can lie above another if it is made at high pressure or temperature. DFT can also misrank two forms, as r²SCAN puts rutile above anatase, and hcp Co above bcc.", "In our tests on oxides of divalent Mn or Ni, the gap in r²SCAN with a U was mostly too narrow, by up to 1.8 eV.", "r²SCAN+U can choose the wrong magnetic order, or give one to a crystal that really has none."], "caution": "Some of these results are doubtful; see the notes after them.", "values": {"gap_slope_with_pressure_meV_per_GPa": null, "gap_slope_with_log_volume_eV": null, "least_direct_gap_slope_with_log_volume_eV": null, "log_moment_slope_with_log_volume": 0.24, "hydrostatic_bulk_modulus_GPa": 194}, "measured": ["Measured on Mn2O3 (phase not stated): bulk modulus 169.1 GPa.", "Measured on Mn2O3 (Ia-3): bulk modulus 169.1 GPa (powder, synchrotron X-ray diffraction in a diamond anvil cell)."], "structure": {"cell": {"a": 10.358, "c": 25.872}, "sites": [["Mn", "3a", 0, 0, 0], ["Mn", "3b", 0, 0, 0.5], ["Mn", "6c", 0, 0, 0.1125], ["Mn", "6c", 0, 0, 0.2659], ["Mn", "6c", 0, 0, 0.3847], ["Mn", "9d", 0.5, 0, 0.5], ["Mn", "9e", 0.5, 0, 0], ["Mn", "18f", 0.0013, 0.4986, 0.7516], ["Mn", "18f", 0.0108, 0.5044, 0.3735], ["Mn", "18f", 0.0186, 0.5063, 0.8727], ["O", "18f", 0.0087, 0.1512, 0.4302], ["O", "18f", 0.0124, 0.1546, 0.6601], ["O", "18f", 0.0125, 0.1648, 0.1487], ["O", "18f", 0.0084, 0.1519, 0.9336], ["O", "18f", 0.0372, 0.4054, 0.6938], ["O", "18f", 0.0369, 0.2942, 0.5241], ["O", "18f", 0.0413, 0.228, 0.7746], ["O", "18f", 0.044, 0.252, 0.2734]], "relaxed_in": "r²SCAN+U (U = 1.7 eV on Mn)", "starting_structure": "a measured one from the Crystallography Open Database"}, "ground_state": {"method": "r²SCAN+U", "program": "dft", "energy_above_hull_meV_per_atom": 64, "band_gap_eV": 0.18, "magnetic_order": "ferrimagnetic"}, "notes_on_the_results": {"notes": ["With 1% less and more volume (steps of 0.01 in ln V), and the shape and atoms relaxed, in the same magnetic order, the pressure changes by +1.99 and −1.89 GPa, which is a bulk modulus of 194 GPa. Each 1% of volume changes a by 0.31% and c by 0.37%.", "The r²SCAN+U gap changes by +7 meV when squeezed and by −12 meV when stretched. Those make no single slope. The squeezed side alone gives a dE/d ln V of −0.71 eV and the stretched side −1.21, and neither counts as a result.", "The least direct gap changes by +7 meV when squeezed and by −12 meV when stretched. Those make no single slope. The squeezed side alone gives a dE/d ln V of −0.71 eV and the stretched side −1.21, and neither counts as a result.", "The integral of the spin density's size, which is 1.66 μB per atom, changes by −0.24% when squeezed and by +0.25% when stretched, so d ln m/d ln V is 0.24. The net moment doesn't change.", "The remaining notes are on the crystal's structure and ground state.", "The crystal lies 64 meV per atom above another structure of this formula, a measured one (COD 9007520) in space group Pbca."]}, "run_times": {"this_property": ["r²SCAN+U relaxation in a fixed cell, 5 runs (80 atoms, 4×4×4 k-mesh, spin-polarised): from 57 s (1 step) to 5.0 min (7 steps) on 16 vCPUs (AMD EPYC), summing to 16 min.", "r²SCAN+U single point with band energies, 3 runs (80 atoms, 4×4×4 k-mesh, bands at 46 k-points, spin-polarised): 97 s to 2.5 min each on 16 vCPUs (AMD EPYC), summing to 6.0 min.", "Together these used 5.8 vCPU-hours."]}}